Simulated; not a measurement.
{"formula": "FeIn2TeSe3", "space_group": "P1", "property": "altermagnetism and spin splitting", "method": {"name": "r²SCAN+rVV10", "program": "dft", "known_error": "Its classing of a given order agreed with a second analysis for all 137 antiferromagnets in our tests, so it is as sure as the calculated order and structure."}, "notes": ["The values leave out spin–orbit coupling.", "The remaining notes are on the crystal's structure and ground state.", "Without a U, the gap in r²SCAN+rVV10 of a compound with moments on an open d shell can be several times too narrow.", "r²SCAN+rVV10 can choose the wrong magnetic order, or give one to a crystal that really has none."], "structure": {"cell": {"a": 5.847, "b": 5.906, "c": 7.069, "alpha": 113.87, "beta": 113.42, "gamma": 90.78}, "sites": [["Fe", "1a", 0, 0, 0], ["In", "1a", 0.5098, 0.477, 0.9864], ["In", "1a", 0.7405, 0.2202, 0.4761], ["Te", "1a", 0.1338, 0.6439, 0.7159], ["Se", "1a", 0.3543, 0.3721, 0.2472], ["Se", "1a", 0.6225, 0.0757, 0.7346], ["Se", "1a", 0.9102, 0.8516, 0.2459]], "relaxed_in": "r²SCAN+rVV10", "starting_structure": "a calculated one from the Open Quantum Materials Database"}, "values": {"is_altermagnet": false, "largest_spin_moment_within_a_sphere_μB": 3.32}, "ground_state": {"method": "r²SCAN+rVV10", "program": "dft", "energy_above_hull_meV_per_atom": 36, "magnetic_order": "antiferromagnetic"}, "notes_on_the_results": {"notes": ["In the calculated order, spins are parallel out to 5.85 Å, and opposed in all of the Fe–Fe pairs at 5.91 Å and in all at 7.07 Å. The real crystal's pattern can be another.", "It isn't an altermagnet, since a translation takes one spin's atoms to the other's, which makes the two spins' bands the same at every k-point. None of the orders that were searched is one."]}}